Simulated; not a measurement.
{"formula": "Cd2GeP4", "space_group": "Pnma", "property": "point defect", "of": {"defect": "Ge vacancy"}, "method": {"name": "HSE06 supercell at one k-point, with the atoms held where r²SCAN left them after a search in PBEsol, and corrected for its size", "program": "VASP 6.6.1, with our DFT code for the band gap and the permittivities, and pydefect 0.10.1 for the correction"}, "notes": ["Charges from +2 to −2 were calculated, in a supercell of 56 atoms whose images lie 10.0 Å apart. There, at one mean-value k-point, away from Γ, VASP relaxed 18 defect structures with PBEsol, and then, with r²SCAN, the best at each charge that the defect held. A relaxation stops, often at its first step in the second functional, once it is predicted to gain under 4 meV more in the first or 8 meV in the second, and that gain is counted. One that runs out of steps may have up to 50 meV left. The size correction (after Kumagai and Oba) uses a static permittivity of 13.5 to 15.4 by axis."], "caution": "Some of these results are doubtful; see the notes after them.", "values": {"host_band_gap_eV": 1.26, "stable_charges": [2, 0, -1], "further_charges_may_be_stable": true, "transition_levels": [{"charges": "+2/0", "above_valence_band_eV": 0.39, "below_conduction_band_eV": 0.88}, {"charges": "0/-1", "above_valence_band_eV": null, "below_conduction_band_eV": null}]}, "structure": {"cell": {"a": 7.056, "b": 7.043, "c": 12.35}, "sites": [["Cd", "8d", 0.0914, 0.0185, 0.1331], ["Ge", "4c", 0.418, 0.25, 0.9206], ["P", "4c", 0.0959, 0.25, 0.4168], ["P", "4c", 0.0992, 0.25, 0.9621], ["P", "8d", 0.0433, 0.5151, 0.6708]], "relaxed_in": "r²SCAN", "starting_structure": "a guess, made by putting other elements into another crystal's structure, and relaxing or resizing it with learned potentials"}, "ground_state": {"method": "r²SCAN", "program": "our DFT code", "energy_above_hull_meV_per_atom": 31, "magnetic_order": "none"}, "notes_on_the_results": {"notes": ["VASP then ran HSE06 on five of the defect's structures and on the perfect cell, with the atoms held. Those are the states that were stable in r²SCAN or might become so, and the hybrid hasn't tested any other charge. The valence-band top is the perfect cell's highest level, moved by r²SCAN's step from its k-point to the true top, and the gap of 1.3 eV is HSE06's by our DFT code.", "A carrier that is widely spread in r²SCAN isn't shown to be localised in the hybrid. In so small a cell its exchange with itself and the size correction then make its level too deep, so that isn't settled.", "As the Fermi level rises through the gap, the defect's charge goes from +2 to 0, then −1. (+2/0) lies 0.39 eV above the valence-band top and 0.88 eV below the conduction-band bottom. It takes more than one electron at once, but there the charge +1 lies 0.05 eV higher, so near that a negative U isn't shown. (0/−1) isn't settled, and came out 1.05 eV above the valence-band top and 0.22 eV below the conduction-band bottom.", "Counting from the valence-band top, the study from r²SCAN's energies, in the same gap, has (+2/0) at 0.30 eV; (0/−1) at 1.10 eV; (−1/−2) at 1.24 eV.", "At a charge of 0, one P atom nearby moves 2.3 Å, into the empty site, and then has 3 P at 2.19 to 2.28 Å. At a charge of −1, with one unpaired electron and 42% of the atoms' spin on two Cd and one P, one P atom nearby moves 2.5 Å, into the empty site, and then has 3 P at 2.17 to 2.27 Å. At a charge of +2, one P atom nearby moves 2.2 Å, into the empty site, and then has 3 P at 2.25 Å.", "At a charge of 0, −1 and +2 it has in effect become P on Ge's site beside a vacancy of P. No barrier to that change was calculated, so a plain vacancy may persist, with other levels. Only the nearest neighbours are listed, so longer bonds may be left out.", "The study in r²SCAN has these doubts, which the hybrid hasn't tested. Two or more of the vacancy's holes can bond the anions around it in many ways, and the search began from few of those. In our tests on cations' vacancies a wider one lowered some states by over 1 eV, and changed the stable charges of 25 of 38, mostly by adding a positive one low in the gap. So at the charges that hold that many holes the energy may be too high, and a stable charge or a level may be missing or wrong.", "The remaining notes are on the crystal's structure and ground state.", "At its size, the gap in r²SCAN is typically 20 to 40% too narrow, by our tests, and can be under half the real one."], "on_the_method": {"known_error": "This sort of defect wasn't checked systematically, but donors' levels deeper than 0.1 eV were 0.3 eV from measured ones on average, and anion vacancies' 0.5 eV."}}, "run_times": {"this_property": ["Our DFT code, r²SCAN single point (28 atoms, 18 k-points): 19 s on 4 vCPUs (AMD EPYC).", "Our DFT code, HSE06 single point with band energies (28 atoms, 24 k-points, bands at 6 k-points): 4.4 min on 32 vCPUs (AMD EPYC).", "Our DFT code, r²SCAN single point with band energies (28 atoms, 32 k-points, bands at 4 k-points): 36 s on 4 vCPUs (AMD EPYC).", "Our DFT code, r²SCAN DFPT Γ-point phonons, permittivity and Born charges with their ground state (28 atoms, 48 k-points, 320-point k-mesh for the density and further k-points of its own for the field's response): 7.6 min on 16 vCPUs (AMD EPYC).", "pydefect, finite-size charge corrections, 21 runs: 2 to 3 s each on 4 vCPUs, summing to 50 s.", "Its runs, timed or not, include those on the perfect crystal, and the semilocal search for the defect's structures."]}}